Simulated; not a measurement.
{"formula": "MgTiRhGa", "space_group": "F-43m", "property": "lattice thermal conductivity", "of": {"temperature_K": 300}, "method": {"name": "the phonons' Boltzmann equation with three-phonon, four-phonon and isotope scattering, and wave-like tunnelling between branches, on forces from r²SCAN", "program": "Our DFT code, phono3py 4.13 and FourPhonon 1.3, with our own scripts for the force constants", "known_error": "In our test of r²SCAN near 300 K on 44 crystals that are bonded in three dimensions, it lay typically 13% above single crystals' measured values and 50% above polycrystals', and one in ten was off by a factor of 2."}, "notes": ["The crystal is taken as perfectly ordered, and any mixing of its elements on one kind of site, as in a solid solution, would usually lower the conductivity, and greatly if their masses differ widely.", "The conductivity is a mean over directions, for the perfect lattice as it is at 0 K, whether or not that survives to this temperature.", "The force constants were fitted to the forces in 84 randomly displaced supercells, with Born charges found by perturbation theory in our DFT code with r²SCAN.", "The strongest bonds set the cubic forces' share, which says little of a loosely held atom.", "The carriers' medians are weighted by the heat that each mode carries, and that of the free path needn't be the product of the other two. These medians follow whichever modes still carry the heat, so more scattering can raise them.", "Branches are counted from the lowest at each wavevector.", "The phonons' mesh has 3,375 wavevectors, and a listed mode's share of the heat is that of all its equivalent wavevectors together. The modes nearest Γ also stand for the longer waves that the mesh misses, so their shares, and those of the lowest frequencies, depend on the mesh.", "Tunnelling between branches is in the conductivity, and is left out of the shares of the heat and of the medians.", "Wavevectors q are in the reciprocal axes of the conventional cell.", "The remaining notes are on the crystal's structure and ground state.", "In an intermetallic compound, boride, carbide or silicide of a transition metal, the gap in r²SCAN can be too wide as well as too narrow."], "structure": {"cell": {"a": 6.202}, "sites": [["Mg", "4a", 0, 0, 0], ["Ti", "4c", 0.25, 0.25, 0.25], ["Rh", "4b", 0.5, 0.5, 0.5], ["Ga", "4d", 0.75, 0.75, 0.75]], "relaxed_in": "r²SCAN", "starting_structure": "a calculated one from the Open Quantum Materials Database"}, "values": {"conductivity_W_per_m_K": 9.5, "isotopically_pure_conductivity_W_per_m_K": 9.6, "conductivity_in_100_nm_grains_W_per_m_K": 7.3, "frequency_below_which_heat_is_carried_in_100_nm_grains_cm-1": {"50%": 94, "90%": 158}, "percent_of_heat_by_the_lowest_three_branches_in_100_nm_grains": 80, "lattice_thermal_diffusivity_mm2_per_s": 3.7, "isochoric_heat_capacity_MJ_per_m3_K": 2.53, "heat_carriers": {"median_free_path_nm": 22, "median_speed_km_per_s": 2.8, "median_lifetime_ps": 7.2, "percent_of_heat_capacity_that_carries_half_the_heat": 3.5}, "frequency_below_which_heat_is_carried_cm-1": {"50%": 88, "90%": 151}, "percent_of_heat_by_frequency_cm-1": {"0 to 40": 14, "40 to 60": 10, "60 to 80": 17, "80 to 100": 22, "100 to 120": 13, "120 to 140": 9, "140 to 160": 6, "160 to 180": 3, "over 180": 4}, "percent_of_heat_by_branch": {"1": 34, "2": 23, "3": 26, "4": 5, "5": 4, "6": 3, "7 to 12": 4}, "modes_that_carry_the_most_heat": [{"branch": 3, "at": "q = (1/5, 1/15, 1/15)", "equivalent_wavevectors": 24, "frequency_cm-1": 67, "speed_km_per_s": 5.6, "lifetime_ps": 14, "percent_of_heat": 2.9}, {"branch": 3, "at": "q = (1/15, 1/15, 1/15)", "equivalent_wavevectors": 8, "frequency_cm-1": 39, "speed_km_per_s": 6.2, "lifetime_ps": 23, "percent_of_heat": 2.8}, {"branch": 3, "at": "q = (2/15, 0, 0)", "equivalent_wavevectors": 6, "frequency_cm-1": 35, "speed_km_per_s": 4.8, "lifetime_ps": 36, "percent_of_heat": 2.0}, {"branch": 1, "at": "q = (1/5, 1/15, 1/15)", "equivalent_wavevectors": 24, "frequency_cm-1": 33, "speed_km_per_s": 3.7, "lifetime_ps": 19, "percent_of_heat": 1.9}, {"branch": 3, "at": "q = (2/15, 2/15, 0)", "equivalent_wavevectors": 12, "frequency_cm-1": 60, "speed_km_per_s": 5.6, "lifetime_ps": 16, "percent_of_heat": 1.8}, {"branch": 3, "at": "q = (4/15, 2/15, 0)", "equivalent_wavevectors": 24, "frequency_cm-1": 87, "speed_km_per_s": 4.9, "lifetime_ps": 10, "percent_of_heat": 1.5}, {"branch": 3, "at": "q = (1/5, 1/5, 1/15)", "equivalent_wavevectors": 24, "frequency_cm-1": 90, "speed_km_per_s": 5.0, "lifetime_ps": 9.5, "percent_of_heat": 1.5}, {"branch": 1, "at": "q = (1/3, 1/5, 1/15)", "equivalent_wavevectors": 48, "frequency_cm-1": 47, "speed_km_per_s": 3.5, "lifetime_ps": 9.8, "percent_of_heat": 1.4}], "heat_capacity_weighted_anharmonic_linewidth_percent_of_frequency": 1.2, "cubic_forces_at_classical_thermal_displacements_percent_of_harmonic": 13, "four_phonon_percent_of_heat_carrying_phonons_scattering": 7, "tunnelling_percent_of_conductivity": 4}, "ground_state": {"method": "r²SCAN", "program": "our DFT code", "energy_above_hull_meV_per_atom": 65, "magnetic_order": "none"}, "repeats": [{"of": "the phonons' Boltzmann equation", "report": ["Lattice thermal conductivity at 300 K: 9.44 W/(m K), as a mean over directions. phono3py solved the phonons' Boltzmann equation with three-phonon and isotope scattering, and FourPhonon's rates of four-phonon scattering. The force constants were fitted to the forces of VASP's r²SCAN in 84 randomly displaced supercells, with Born charges found by perturbation theory in our DFT code with r²SCAN. VASP repeated the displaced supercells, on our DFT code's structure, and its restoring forces differ by 0.7%. The whole fit was made again, to its forces alone.", "The heat capacity is 2.53 MJ/(m³ K). In displacements as large as classical thermal motion's, the cubic forces are 13% of the harmonic ones. The strongest bonds set that figure, which says little of a loosely held atom. Over all the modes, most of which carry little heat, the phonons' widths are on average 1.1% of their frequencies. Four-phonon collisions make 7% of the scattering of those that carry the heat.", "Half of the heat is carried by phonons below 88 cm⁻¹, and nine tenths below 151, in a spectrum that reaches 369 and whose widest gap runs from 263 to 307. Half is carried by free paths of over 22 nm, in modes that hold 3.5% of the heat capacity. Half is carried by phonons that are faster than 2.9 km/s, and half by those that live longer than 7.1 ps. These medians follow whichever modes still carry the heat, so more scattering can raise them.", "It would be 7% higher without four-phonon scattering, 1% higher with one isotope of each element, and the same by relaxation times, which treat every collision as resisting the flow. Tunnelling between modes gives 4% of it, or 0.34 W/(m K), which is left out of the shares of the heat above. Our own correction for the longest sound waves, which phono3py's mesh samples poorly, gives 5% of it. In grains of 100 nm, whose walls scatter every phonon, it is 7.29 W/(m K), or 77% as much. That includes 0.27 W/(m K) of tunnelling, which was calculated again with the walls' scattering added to the modes' widths. Tunnelling isn't calculated again for the mean values without four-phonon scattering and with one isotope of each element, but is held at 0.34 W/(m K).", "Any Born charges are our DFT code's, and the same programs solved the Boltzmann equation for both."], "run_times": {"this_calculation": ["phono3py and FourPhonon, phonon Boltzmann transport with three-phonon scattering and randomly sampled four-phonon processes, after a fit of force constants to given forces (4 atoms, 3,375 three-phonon q-points): 2.0 min on 16 vCPUs (AMD EPYC)."]}}], "notes_on_the_results": {"notes": ["The conductivity would be 7% higher without four-phonon scattering, and unchanged in the relaxation-time approximation.", "Our own correction for the longest sound waves, which phono3py's mesh samples poorly, gives 5% of the conductivity.", "The grains' walls are taken to scatter every phonon. The conductivity in grains includes 0.27 W/(m K) of tunnelling, which was calculated again with the walls' scattering added to the modes' widths.", "Tunnelling isn't calculated again for the mean values without four-phonon scattering and with one isotope of each element, but is held at 0.34 W/(m K).", "By the fitted force constants, the lowest optical mode at Γ is 166 cm⁻¹, with 51% of its kinetic energy on Rh and 40% on Ga; and the lowest mode of the waves that double the cell, at X, is 95 cm⁻¹, moving the atoms mostly across the wavevector, with 41% of its kinetic energy on Ga, 34% on Rh and 16% on Mg. A mode can be low because its atoms are heavy, so these shares needn't show which atom is held most loosely.", "A separate calculation of its harmonic spectrum, by frozen waves, found no imaginary mode at its own wavevectors."]}, "run_times": {"this_property": ["Our DFT code, r²SCAN single point, 84 runs: from 9 s (16 atoms, 24 k-points) to 28 s (32 atoms, 18 k-points) on 4 vCPUs (AMD EPYC), summing to 24 min.", "Our DFT code, r²SCAN single point, 4 runs (32 atoms): from 11 s (24 k-points) to 21 s (36 k-points) on 16 vCPUs, summing to 71 s.", "Our DFT code, r²SCAN DFPT permittivity and Born charges with their ground state (4 atoms, 7×7×7 k-mesh, further k-points of its own for the field's response): 12 s on 4 vCPUs (AMD EPYC).", "phono3py and FourPhonon, phonon Boltzmann transport with three-phonon scattering and randomly sampled four-phonon processes, after a fit of force constants to given forces (4 atoms, 3,375 three-phonon q-points): 89 s on 16 vCPUs (AMD EPYC)."]}}